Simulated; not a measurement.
{"step": "Ta(N(CH3)2)3N* + H* → Ta(N(CH3)2)2N* + HN(CH3)2*", "face": "ε-TaN(10-11)", "about": "Part of a network of reactions for the thermal atomic layer deposition of TaN on itself. The slab was cut from the crystal at rev-vdW-DF2's lattice (a = 5.210, c = 2.913 Å), and is 9.2 Å thick, with its lowest 58% of atoms held and N outermost. In rev-vdW-DF2 it had the lowest surface energy of 12 endings with the film's own formula, of 4 low-index faces that aren't polar, each in its smallest cell. In rev-vdW-DF2's tests of this slab with Cl, CO and an adatom, a finer k-mesh than the energies' moved an energy of adsorption by up to 0.02 eV (0.7%), a wider cell (where the site was the same) by 0.006 eV (0.3%), and more held layers by 0.03 eV (1.1%), where the percentages are of those energies' mean size. Vibrations are taken on a rigid slab, so by the reduced mass the stretch of a bond to one of its N, other than H's, can be a quarter or more too low. The film is taken to be this form of the crystal, though it may grow in another, or be amorphous.", "method": "Plane-wave PAW DFT in our DFT code. rev-vdW-DF2 made the structures and vibrations, from starts that learned potentials proposed, and r²SCAN+rVV10, optB88-vdW and RPBE are single points on those structures. optB88-vdW is close kin to rev-vdW-DF2, so their agreement shows little, and RPBE has no dispersion, so it binds large fragments too weakly. A star marks what is adsorbed. Each fragment is alone in its cell on a clean face, where a film that grows is crowded and rough. Energies are electronic, with no zero-point energy unless they say so. The slab is Ta84N84, with its lowest 98 atoms held, in a cell of 1.96 nm² by 27.5 Å, with a dipole correction. Its k-mesh is 2×2 shifted for structures and 2×2 shifted for energies, which are extrapolated from a Gaussian smearing of 0.2 eV. Each energy had a search for lower electronic states. rev-vdW-DF2's also tested for a magnet, and the other methods have spin only where it found one. Wavenumbers are with the slab held still, so by the reduced mass the stretch of a bond to one of its atoms is too low, by up to about half where that atom is much the lighter. Reactants and products are each at their lowest found, and apart, from runs that aren't among those timed here. Atoms count as bonded within 1.22 times the sum of their covalent radii plus 0.1 Å, and hollows of different stacking aren't told apart.", "search": "The learned potential PET-MAD began 18 scans and 40 guesses with the bonds half made, and refined the lowest, which it also tried at 24 other places. Another learned potential climbed from 32 copies of the lowest tops. DFT tried 4 of the lowest paths, and a lower one may exist. Moves between sites and conformers are taken to be faster than the step. One calculator jumped between all these structures, which is the likely cause of any warning on its trajectory's energy.", "known_errors": ["Against 15 barriers of small molecules on Ru, Rh, Ir and NiAl, derived from measurements (three are those of functionals that match molecular beams, one of them RPBE), the mean absolute error was 0.41 eV (46% of the mean size) in rev-vdW-DF2, 0.50 (55%) in r²SCAN+rVV10, 0.35 (39%) in optB88-vdW and 0.16 (18%) in RPBE. On average rev-vdW-DF2 put the 7 from the gas 0.56 eV (77%) too low, the 5 splittings on the surface 0.29 eV (31%) too low and the 3 recombinations 0.28 eV (22%) too high. In rev-vdW-DF2, 29 differences between them of over 0.2 eV (0.87 on average) were 58% off, and 86% had the right sign. So rev-vdW-DF2 missed our pass mark (0.2 eV and 25%, with differences under 50% off and 85% right in sign). RPBE met it. Trends between faces are barely tested. No measured case had a halogen, a precursor or a large ligand, or was on Mo or a silicide.", "In all 26 whole reactions that were checked against tabulated enthalpies (of metal halides, carbonyls and RuO₄), all four methods put the way from the gaseous precursor to the film too far uphill, by a mean 1.6 to 1.9 eV a molecule (47% to 57% of the mean size). Their spread doesn't show this error, and how it's shared among the steps is unknown.", "A random 162 steps were searched again on PET-MAD alone, about three times as hard and from another seed. In rev-vdW-DF2 its top was over 0.1 eV lower (about 14% of a typical barrier) in 24, and that much higher in 11. Only 10 of the lower ones were converged saddles that lead to the products, and those were at most 0.5 eV lower.", "As a test of the program alone, VASP made r²SCAN+rVV10 single points on the same structures for 1099 steps of smaller fragments without spin. Its barriers differed from our DFT code's by a mean 0.004 eV (0.6% of their mean size), and by at most 0.03."], "outcome": "The top is a saddle that was converged on DFT's forces, with a negative curvature along its mode. DFT relaxations from its two sides gave the structures before and after it. Those could stop at 0.05 eV/Å, so either may be a shelf and no true minimum.", "top_above_the_reactants_eV": {"r²SCAN+rVV10": 2.34, "optB88-vdW": 2.27, "RPBE": 2.13}, "reaction_energy_eV": {"rev-vdW-DF2": -0.16, "r²SCAN+rVV10": -0.2, "optB88-vdW": -0.14, "RPBE": -0.33, "range": "0.19 eV, 92% of their mean size (0.06 eV without RPBE)", "signs": "agree"}, "rates": {"about": "By transition-state theory, at kT/h over the highest in free energy of the top and the two sides, with no tunnelling, diffusion or count of equivalent paths. Where two fragments meet, a constant is per site, and is to be multiplied by both coverages. The adsorbate's atoms vibrate harmonically on a rigid slab, with imaginary modes and those under 50 cm⁻¹ raised to that, which understates the entropy of what is loosely bound.", "°C": [200, 300, 400], "forward": {"rev-vdW-DF2_zero_point_change_to_the_top_eV": -0.03, "rev-vdW-DF2_prefactor_over_the_top_at_300_°C_per_s": "1.5e+13", "log10_rate_constant_per_s": {"rev-vdW-DF2": [-10.1, -6.0, -3.1], "r²SCAN+rVV10": [-11.5, -7.1, -4.1], "optB88-vdW": [-10.7, -6.5, -3.5], "RPBE": [-9.2, -5.3, -2.5], "range": [2.3, 1.8, 1.6], "range_without_RPBE": [1.4, 1.1, 1.0]}}, "backward": {"rev-vdW-DF2_zero_point_change_to_the_top_eV": -0.24, "rev-vdW-DF2_prefactor_over_the_top_at_300_°C_per_s": "8.2e+12", "log10_rate_constant_per_s": {"rev-vdW-DF2": [-10.0, -5.9, -3.1], "r²SCAN+rVV10": [-11.7, -7.3, -4.3], "optB88-vdW": [-10.4, -6.2, -3.3], "RPBE": [-10.8, -6.6, -3.6], "range": [1.7, 1.4, 1.2], "range_without_RPBE": [1.7, 1.4, 1.2]}}}, "in_rev-vdW-DF2": {"apart": {"Ta(N(CH3)2)3N*": "Ta to 1 N and 2 Ta; H to 1 Ta; N to 1 Ta; N to 2 Ta", "H*": "H to 2 Ta", "Ta(N(CH3)2)2N*": "Ta to 1 N and 4 Ta; N to 1 Ta; N to 2 Ta", "HN(CH3)2*": "N to 1 Ta"}, "along_the_path": {"before": {"eV_against_the_top_on_the_structures_mesh": -1.98, "parting_Ta1–N24_Å": 2.19, "forming_N24–H30_Å": 2.42, "bonded": "Ta to 1 N and 2 Ta; H to 1 Ta; N to 1 Ta; N to 2 Ta; H to 2 Ta"}, "top": {"eV_against_the_top_on_the_structures_mesh": 0.0, "parting_Ta1–N24_Å": 2.47, "forming_N24–H30_Å": 1.25, "bonded": "Ta to 1 N and 2 Ta; N to 1 Ta; N to 2 Ta; H to 1 Ta"}, "after": {"eV_against_the_top_on_the_structures_mesh": -0.56, "parting_Ta1–N24_Å": 3.53, "forming_N24–H30_Å": 1.04, "bonded": "Ta to 1 N and 2 Ta; N to 1 Ta; N to 2 Ta"}}, "at_the_top": {"bonds_to_the_slab_Å": {"Ta1–N(s)": [2.12], "Ta1–Ta(s)": [2.97, 3.08], "N24–Ta(s)": [2.39], "N29–Ta(s)": [2.02, 2.24], "H30–Ta(s)": [1.96]}, "own_bonds_Å": {"Ta1–N6": 2.04, "C2–N6": 1.45, "N6–C7": 1.46, "C11–H14": 1.15, "Ta1–N15": 2.03, "C11–N15": 1.43, "N15–C16": 1.47, "Ta1–N24": 2.47, "C20–N24": 1.48, "N24–C25": 1.48, "Ta1–N29": 1.89, "N24–H30": 1.25}, "bader_charge_e": -0.51, "bader_charges_e": {"Ta1": 2.26, "C2": 0.34, "N6": -1.14, "C7": 0.33, "C11": 0.39, "N15": -1.12, "C16": 0.32, "C20": 0.3, "N24": -1.08, "C25": 0.28, "N29": -1.48}, "work_function_eV": {"clean": 4.27, "with_it": 3.51}, "d_band_centre_of_the_bonded_atoms_when_clean_eV": 0.88, "largest_move_of_a_slab_atom_Å": 0.15, "wavenumbers_cm-1": "866i 43 60 68 73 80 89 104 124 131 140 154 159 186 189 193 202 217 229 233 236 243 260 291 299 316 344 351 399 417 504 522 529 831 869 888 931 946 1009 1027 1036 1037 1060 1084 1092 1113 1117 1125 1132 1137 1195 1209 1226 1312 1355 1384 1386 1395 1409 1410 1411 1417 1421 1423 1431 1433 1434 1438 1440 1443 1458 1636 2430 2852 2859 2860 2883 2893 2895 2915 2917 2927 2985 2998 3005 3013 3016 3030 3034 3058", "structure_Å": "Ta1 0.00 0.00 1.63; C2 -0.67 -0.41 4.65; H3 0.40 -0.13 4.70; H4 -0.79 -1.41 5.10; H5 -1.23 0.30 5.28; N6 -1.14 -0.35 3.28; C7 -2.58 -0.59 3.23; H8 -3.12 0.17 3.83; H9 -2.96 -0.55 2.20; H10 -2.85 -1.59 3.63; C11 2.46 1.80 2.36; H12 3.09 0.95 2.04; H13 2.91 2.27 3.25; H14 2.56 2.59 1.53; N15 1.10 1.43 2.57; C16 0.35 2.55 3.15; H17 0.36 3.42 2.47; H18 -0.69 2.27 3.33; H19 0.81 2.86 4.11; C20 -0.26 -3.22 2.45; H21 -0.49 -2.86 3.46; H22 0.10 -4.26 2.48; H23 -1.18 -3.21 1.84; N24 0.76 -2.34 1.83; C25 1.97 -2.24 2.69; H26 2.39 -3.24 2.86; H27 1.70 -1.79 3.65; H28 2.73 -1.63 2.19; N29 -1.24 1.00 0.62; H30 1.23 -3.17 1.02; Ta(s) 0.00 0.80 -1.23; Ta(s) 0.93 -1.99 -0.53; N(s) 1.50 -0.06 0.14; Ta(s) -2.72 1.81 -0.49"}}, "notes": ["Whatever has over nine atoms other than H is in a wider cell than the rest. Each energy is taken against its own cell's clean slab."], "run_times": ["a search for a fragment's poses with the learned potential PET-MAD (197 atoms): 2,146 s on 16 vCPUs (AMD EPYC).", "a search for a step's saddles with the learned potential PET-MAD (198 atoms): 2,955 s on 16 vCPUs (AMD EPYC).", "rev-vdW-DF2 search for a saddle and its ends in our DFT code, with the learned potential PET-MAD choosing the steps, 2 runs (198 atoms): 4,718 to 11,308 s each on 16 vCPUs (AMD EPYC, Intel Xeon).", "rev-vdW-DF2 relaxation of a slab in our DFT code (168 atoms): 202 s on 16 vCPUs (Intel Xeon).", "a run of our DFT code that needed more memory, 2 runs (168 to 198 atoms): 312 to 1,096 s each on 16 vCPUs (AMD EPYC, Intel Xeon).", "rev-vdW-DF2 single point on a slab in our DFT code, with a search for lower electronic states, 2 runs (168 to 198 atoms): 707 to 890 s each on 32 vCPUs (AMD EPYC, Intel Xeon).", "r²SCAN+rVV10 single point on a slab in our DFT code, with a search for lower electronic states, 2 runs (168 to 198 atoms): 622 to 1,000 s each on 16 vCPUs (AMD EPYC, Intel Xeon).", "optB88-vdW single point on a slab in our DFT code, with a search for lower electronic states, 2 runs (168 to 198 atoms): 496 to 1,059 s each on 16 vCPUs (Intel Xeon).", "RPBE single point on a slab in our DFT code, with a search for lower electronic states, 2 runs (168 to 198 atoms): 202 to 431 s each on 16 vCPUs (AMD EPYC, Intel Xeon).", "rev-vdW-DF2 single point on a slab in our DFT code, with a search for lower electronic states (168 atoms): 192 s on 16 vCPUs (AMD EPYC).", "searches for saddles and their ends with a learned potential, and not DFT (198 atoms): 41 s on one shared H100.", "rev-vdW-DF2 force constants of an adsorbate by finite differences in our DFT code, 5 runs (198 atoms): 3,538 to 11,894 s each on 16 vCPUs (AMD EPYC, Intel Xeon)."]}